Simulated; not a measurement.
{"material": "amorphous La₀.₈Al₀.₂O₁.₅ on Ge", "family": "amorphous insulators on silicon, germanium and other cubic channels", "design": {"channel": "Ge", "host": "La", "guest": "Al", "share": 0.2, "nitrogen": 0}, "what": "one periodic stack of amorphous La₀.₈Al₀.₂O₁.₅ and Ge(001), with two interfaces", "formula": "Al9La37Ge88O85", "method": "A stack is periodic, with two abrupt interfaces on Ge(001), and has no native oxide, interlayer, hydrogen or fixed charge. The insulator has just enough extra anions to take the electrons of the faces' cut bonds. The insulator was melted and quenched between the faces by the learned potential PET-MAD, with every mass set to 25 u, under restraints that keep the channel whole, its back bonds free of anions, the anions apart and the film unpolarised. Then r²SCAN relaxed it for up to about eight steps at one k-point, with the channel's inner planes held, and lined up the two sides by the potentials at their atoms. The insulator's edges are medians over 6 cells of the glass alone, which PET-MAD quenched and r²SCAN relaxed. They are from PBE0 with 1/ε∞ of exact exchange, in one snapshot of PET-MAD's zero-point and 300 K vibrations. The channel's edges are HSE06's at r²SCAN's lattice, with the valence edge raised as spin–orbit coupling raises r²SCAN's. The code is our DFT code, but for the channel's lattice and spin–orbit shift and the glass's ε∞, which are VASP's.", "check_against_measurements": {"summary": "This method failed its check, against internal photoemission from one group on 12 channels and photoemission from seven groups on silicon. Between channels, a change in the insulator's conduction edge over the channel's valence edge was 0.68 eV off (root mean square), where 0.5 was allowed and predicting no change gives 0.70. A change of insulator was 0.69 eV off for electrons, against 0.64, and 0.87 for holes, against 0.92. Without silica, both were about twice as far off as predicting no change. Against internal photoemission, the conduction edges of insulators other than silica lay 0.5 eV too low on silicon, on average, and 0.5 eV too high on germanium. Barriers for holes were 0.7 eV too high on average, and Al₂O₃'s and HfO₂'s on silicon 0.9 to 2.3 eV too high. Nine of the alloy channels weren't compared, SiGe among them. The channel's gap, which the barrier for electrons subtracts, is unchecked, as are the density, the permittivity and the bonds.", "properties": {}}, "caveats": ["The potential feels no long-range field, and it sets where the ions near the interface end up, and so the interface's dipole. Melting eight pairs again in r²SCAN moved their mean barriers by up to 0.7 eV, and the standard errors leave that out.", "A stack has a gap if r²SCAN gives it over 0.3 eV at its one k-point. The others are averaged in, and the mean is unsound if they are the majority.", "By our own rule, a cell is partly crystallised if its cations' strongest Bragg peak is over half a perfect crystal's. Glassy ones have 0.15 to 0.4 of it, and some lie between.", "The hybrid's gaps of these glasses can miss those of real films by about 2 eV either way. Silica's is 9.9 eV against a measured 8.9 (Afanas'ev and Stesmans, 2000)."], "against_photoemission": "This very pair wasn't compared. In the check's Hf₂La₂O₇ on Ge, the insulator's conduction edge over the channel's valence edge is 0.71 eV above one group's measured value, and the barrier for holes is 0.65 eV below what follows from that group's gap of the insulator. This design may miss by another amount.", "this_stack": {"electron_barrier_ev": 3.569, "hole_barrier_ev": 1.301, "r2scan_gap_at_one_k_point_ev": 0.162}, "mean_of_all_stacks": {"electron_barrier_ev": 2.79, "hole_barrier_ev": 2.079, "percent_with_a_gap": 70.0}, "partly_crystallised": false, "strongest_bragg_peak_of_the_cations": 0.287, "mean_atom_of_the_channel_faces": {"bonds_to_insulator_anions": 1.875, "bonds_to_insulator_cations": 0.0, "bonds_along_the_face": 0.125, "share_with_under_four_bonds": 0.0}, "largest_force_left_ev_angstrom": 0.365, "quench_ps": 13.8, "structure_from_learned_potential": {"lattice_angstrom": [[11.361, 0.0, 0.0], [0.0, 11.361, 0.0], [0.0, 0.0, 33.312]], "sites_fractional": [["Ge", 0.9712, 0.9885, 0.4283], ["Ge", 0.2738, 0.2605, 0.4229], ["Ge", 0.038, 0.5285, 0.4198], ["Ge", 0.1824, 0.7011, 0.432], ["Ge", 0.5244, 0.0136, 0.4245], ["Ge", 0.7274, 0.2318, 0.4253], ["Ge", 0.4819, 0.4719, 0.4263], ["Ge", 0.7797, 0.7561, 0.4269], ["Ge", 0.1332, 0.3737, 0.3814], ["Ge", 0.386, 0.1235, 0.3814], ["Ge", 0.122, 0.8723, 0.3887], ["Ge", 0.3648, 0.6283, 0.391], ["Ge", 0.6204, 0.3703, 0.3818], ["Ge", 0.8697, 0.1254, 0.3829], ["Ge", 0.6315, 0.8657, 0.3856], ["Ge", 0.8838, 0.6254, 0.3807], ["Ge", 0.9997, 0.2496, 0.3419], ["Ge", 0.2493, 0.9974, 0.3437], ["Ge", 0.0036, 0.7554, 0.3403], ["Ge", 0.2555, 0.504, 0.3413], ["Ge", 0.5003, 0.2498, 0.3385], ["Ge", 0.7479, 0.9961, 0.3413], ["Ge", 0.496, 0.7471, 0.3446], ["Ge", 0.75, 0.4991, 0.3419], ["Ge", 0.125, 0.125, 0.2984], ["Ge", 0.375, 0.375, 0.2984], ["Ge", 0.125, 0.625, 0.2984], ["Ge", 0.375, 0.875, 0.2984], ["Ge", 0.625, 0.125, 0.2984], ["Ge", 0.875, 0.375, 0.2984], ["Ge", 0.625, 0.625, 0.2984], ["Ge", 0.875, 0.875, 0.2984], ["Ge", 0.0, 0.0, 0.2558], ["Ge", 0.25, 0.25, 0.2558], ["Ge", 0.0, 0.5, 0.2558], ["Ge", 0.25, 0.75, 0.2558], ["Ge", 0.5, 0.0, 0.2558], ["Ge", 0.75, 0.25, 0.2558], ["Ge", 0.5, 0.5, 0.2558], ["Ge", 0.75, 0.75, 0.2558], ["Ge", 0.125, 0.375, 0.2132], ["Ge", 0.375, 0.125, 0.2132], ["Ge", 0.125, 0.875, 0.2132], ["Ge", 0.375, 0.625, 0.2132], ["Ge", 0.625, 0.375, 0.2132], ["Ge", 0.875, 0.125, 0.2132], ["Ge", 0.625, 0.875, 0.2132], ["Ge", 0.875, 0.625, 0.2132], ["Ge", 0.0, 0.25, 0.1705], ["Ge", 0.25, 0.0, 0.1705], ["Ge", 0.0, 0.75, 0.1705], ["Ge", 0.25, 0.5, 0.1705], ["Ge", 0.5, 0.25, 0.1705], ["Ge", 0.75, 0.0, 0.1705], ["Ge", 0.5, 0.75, 0.1705], ["Ge", 0.75, 0.5, 0.1705], ["Ge", 0.125, 0.125, 0.1279], ["Ge", 0.375, 0.375, 0.1279], ["Ge", 0.125, 0.625, 0.1279], ["Ge", 0.375, 0.875, 0.1279], ["Ge", 0.625, 0.125, 0.1279], ["Ge", 0.875, 0.375, 0.1279], ["Ge", 0.625, 0.625, 0.1279], ["Ge", 0.875, 0.875, 0.1279], ["Ge", 0.0089, 0.9948, 0.0856], ["Ge", 0.249, 0.2501, 0.0837], ["Ge", 0.0053, 0.4997, 0.0835], ["Ge", 0.2517, 0.7492, 0.0829], ["Ge", 0.5022, 0.0021, 0.0845], ["Ge", 0.7485, 0.2498, 0.0855], ["Ge", 0.5045, 0.5005, 0.0834], ["Ge", 0.7495, 0.7477, 0.0835], ["Ge", 0.1294, 0.3753, 0.0383], ["Ge", 0.3735, 0.1229, 0.0414], ["Ge", 0.1299, 0.8751, 0.039], ["Ge", 0.3849, 0.6318, 0.039], ["Ge", 0.6336, 0.3755, 0.0397], ["Ge", 0.8802, 0.1227, 0.0481], ["Ge", 0.6343, 0.8859, 0.0413], ["Ge", 0.8815, 0.6259, 0.0406], ["Ge", 0.9808, 0.2516, 0.0023], ["Ge", 0.2698, 0.9871, 0.995], ["Ge", 0.9846, 0.769, 0.9969], ["Ge", 0.2753, 0.4893, 0.9959], ["Ge", 0.4874, 0.2598, 1.0], ["Ge", 0.7845, 0.9924, 0.0012], ["Ge", 0.4891, 0.7931, 0.9982], ["Ge", 0.7935, 0.4729, 0.9978], ["O", 0.5991, 0.1998, 0.6783], ["Al", 0.4406, 0.0556, 0.7921], ["La", 0.8665, 0.5304, 0.6989], ["O", 0.4381, 0.5152, 0.5955], ["O", 0.554, 0.9791, 0.911], ["O", 0.8251, 0.2619, 0.8279], ["O", 0.6343, 0.1148, 0.4459], ["La", 0.2315, 0.2443, 0.8214], ["O", 0.1668, 0.7284, 0.4841], ["O", 0.8924, 0.8931, 0.9796], ["O", 0.195, 0.6003, 0.5836], ["O", 0.516, 0.1685, 0.8163], ["O", 0.1831, 0.8705, 0.8787], ["O", 0.0189, 0.4211, 0.7185], ["O", 0.6575, 0.3802, 0.6189], ["O", 0.6367, 0.6469, 0.627], ["La", 0.5526, 0.2846, 0.7496], ["La", 0.8909, 0.356, 0.6029], ["O", 0.3399, 0.1997, 0.8846], ["Al", 0.6252, 0.1061, 0.9286], ["O", 0.3728, 0.3676, 0.4457], ["La", 0.1053, 0.7897, 0.819], ["La", 0.0604, 0.2351, 0.5098], ["O", 0.0883, 0.1451, 0.8814], ["O", 0.9519, 0.6826, 0.78], ["O", 0.431, 0.7859, 0.8844], ["O", 0.8896, 0.2004, 0.5444], ["Al", 0.6763, 0.3326, 0.6687], ["O", 0.3913, 0.3789, 0.9821], ["La", 0.1098, 0.5427, 0.5263], ["O", 0.9924, 0.0496, 0.4765], ["O", 0.8294, 0.5182, 0.8416], ["O", 0.5521, 0.4918, 0.472], ["O", 0.1719, 0.0899, 0.5401], ["La", 0.6027, 0.9941, 0.7142], ["La", 0.2387, 0.7106, 0.7204], ["O", 0.3236, 0.734, 0.7968], ["O", 0.9974, 0.4735, 0.4669], ["La", 0.0299, 0.0404, 0.6466], ["O", 0.607, 0.4009, 0.8096], ["O", 0.903, 0.8549, 0.6445], ["O", 0.4419, 0.0905, 0.7399], ["La", 0.506, 0.3171, 0.8694], ["O", 0.3192, 0.429, 0.845], ["O", 0.5903, 0.9368, 0.6498], ["O", 0.3915, 0.5544, 0.7181], ["La", 0.0242, 0.4875, 0.7938], ["O", 0.926, 0.5416, 0.6316], ["O", 0.0329, 0.723, 0.9502], ["La", 0.5593, 0.6448, 0.6977], ["O", 0.1821, 0.9249, 0.6748], ["O", 0.2567, 0.5339, 0.9461], ["O", 0.2537, 0.4273, 0.6433], ["O", 0.2954, 0.0456, 0.8081], ["La", 0.3449, 0.9828, 0.8848], ["O", 0.7557, 0.6706, 0.4684], ["Al", 0.8225, 0.87, 0.8624], ["O", 0.041, 0.6857, 0.6949], ["O", 0.7839, 0.2943, 0.4684], ["La", 0.8945, 0.2316, 0.8943], ["O", 0.8268, 0.4295, 0.7656], ["La", 0.0352, 0.9526, 0.9153], ["La", 0.3256, 0.8953, 0.6232], ["La", 0.3031, 0.6195, 0.8833], ["O", 0.7436, 0.0777, 0.9603], ["O", 0.6972, 0.7923, 0.8782], ["O", 0.5532, 0.6722, 0.7774], ["La", 0.0777, 0.9057, 0.5302], ["O", 0.6909, 0.0278, 0.5777], ["O", 0.3759, 0.8809, 0.9768], ["La", 0.954, 0.5845, 0.8983], ["O", 0.0776, 0.2819, 0.7822], ["O", 0.0518, 0.2261, 0.6111], ["O", 0.8816, 0.3549, 0.979], ["O", 0.8012, 0.887, 0.8094], ["La", 0.5409, 0.122, 0.6113], ["O", 0.5303, 0.212, 0.9521], ["La", 0.3674, 0.0761, 0.5174], ["La", 0.9315, 0.8377, 0.7248], ["La", 0.2439, 0.2602, 0.603], ["O", 0.0203, 0.1737, 0.9591], ["O", 0.12, 0.8752, 0.7549], ["O", 0.2171, 0.3733, 0.5349], ["La", 0.7501, 0.6844, 0.7988], ["O", 0.9491, 0.7888, 0.8715], ["O", 0.6716, 0.1941, 0.8883], ["Al", 0.5985, 0.5176, 0.6007], ["O", 0.6343, 0.4447, 0.7025], ["Al", 0.5688, 0.8236, 0.9045], ["O", 0.1299, 0.181, 0.6989], ["O", 0.9243, 0.0382, 0.7055], ["Al", 0.3038, 0.5585, 0.6199], ["O", 0.138, 0.8778, 0.5935], ["O", 0.7044, 0.1364, 0.7558], ["O", 0.8573, 0.0137, 0.8794], ["La", 0.712, 0.084, 0.8233], ["O", 0.753, 0.7148, 0.723], ["O", 0.4475, 0.9648, 0.4655], ["La", 0.7718, 0.4883, 0.4986], ["O", 0.8663, 0.8787, 0.4446], ["O", 0.2212, 0.1846, 0.4639], ["Al", 0.7644, 0.3997, 0.8132], ["La", 0.7873, 0.0549, 0.5202], ["O", 0.0293, 0.3866, 0.8999], ["O", 0.7493, 0.5281, 0.9506], ["La", 0.1853, 0.2657, 0.9249], ["La", 0.0526, 0.703, 0.6283], ["O", 0.5246, 0.9271, 0.7959], ["La", 0.232, 0.0359, 0.7291], ["O", 0.351, 0.3222, 0.7638], ["O", 0.297, 0.6894, 0.6494], ["O", 0.3413, 0.1075, 0.6339], ["La", 0.2113, 0.3814, 0.7119], ["O", 0.6332, 0.496, 0.5492], ["O", 0.9357, 0.4634, 0.5444], ["O", 0.2284, 0.0414, 0.9477], ["O", 0.8918, 0.8986, 0.5483], ["O", 0.4924, 0.5124, 0.8965], ["La", 0.3936, 0.5242, 0.7873], ["La", 0.548, 0.5366, 0.9548], ["La", 0.924, 0.2325, 0.7344], ["O", 0.4434, 0.2379, 0.5548], ["O", 0.5635, 0.7456, 0.9535], ["O", 0.4277, 0.9715, 0.5692], ["O", 0.4372, 0.8253, 0.7253], ["O", 0.1127, 0.6067, 0.8534], ["La", 0.4401, 0.4225, 0.5299], ["Al", 0.4572, 0.7958, 0.7783], ["O", 0.8308, 0.3179, 0.6739], ["La", 0.7335, 0.8445, 0.6089], ["O", 0.194, 0.5427, 0.7619]]}, "structure_after_r2scan": {"lattice_angstrom": [[11.361, 0.0, 0.0], [0.0, 11.361, 0.0], [0.0, 0.0, 33.312]], "sites_fractional": [["Ge", 0.9649, 0.9838, 0.4309], ["Ge", 0.2623, 0.2621, 0.4273], ["Ge", 0.0316, 0.5408, 0.4216], ["Ge", 0.1852, 0.7002, 0.4321], ["Ge", 0.526, 0.0198, 0.4265], ["Ge", 0.7308, 0.235, 0.4252], ["Ge", 0.4801, 0.4675, 0.4286], ["Ge", 0.7683, 0.7543, 0.4263], ["Ge", 0.1245, 0.3767, 0.3837], ["Ge", 0.3788, 0.1266, 0.3835], ["Ge", 0.1202, 0.873, 0.39], ["Ge", 0.3656, 0.6252, 0.3915], ["Ge", 0.6178, 0.3696, 0.3819], ["Ge", 0.8717, 0.1243, 0.3837], ["Ge", 0.6257, 0.8701, 0.384], ["Ge", 0.8778, 0.6264, 0.3793], ["Ge", 0.9996, 0.2493, 0.3423], ["Ge", 0.2478, 0.9969, 0.3444], ["Ge", 0.0028, 0.7564, 0.3409], ["Ge", 0.2529, 0.5013, 0.3427], ["Ge", 0.4972, 0.2476, 0.3395], ["Ge", 0.7489, 0.9972, 0.3416], ["Ge", 0.4937, 0.7456, 0.3443], ["Ge", 0.7471, 0.4977, 0.3416], ["Ge", 0.125, 0.125, 0.2984], ["Ge", 0.375, 0.375, 0.2984], ["Ge", 0.125, 0.625, 0.2984], ["Ge", 0.375, 0.875, 0.2984], ["Ge", 0.625, 0.125, 0.2984], ["Ge", 0.875, 0.375, 0.2984], ["Ge", 0.625, 0.625, 0.2984], ["Ge", 0.875, 0.875, 0.2984], ["Ge", 0.0, 0.0, 0.2558], ["Ge", 0.25, 0.25, 0.2558], ["Ge", 0.0, 0.5, 0.2558], ["Ge", 0.25, 0.75, 0.2558], ["Ge", 0.5, 0.0, 0.2558], ["Ge", 0.75, 0.25, 0.2558], ["Ge", 0.5, 0.5, 0.2558], ["Ge", 0.75, 0.75, 0.2558], ["Ge", 0.125, 0.375, 0.2132], ["Ge", 0.375, 0.125, 0.2132], ["Ge", 0.125, 0.875, 0.2132], ["Ge", 0.375, 0.625, 0.2132], ["Ge", 0.625, 0.375, 0.2132], ["Ge", 0.875, 0.125, 0.2132], ["Ge", 0.625, 0.875, 0.2132], ["Ge", 0.875, 0.625, 0.2132], ["Ge", 0.0, 0.25, 0.1705], ["Ge", 0.25, 0.0, 0.1705], ["Ge", 0.0, 0.75, 0.1705], ["Ge", 0.25, 0.5, 0.1705], ["Ge", 0.5, 0.25, 0.1705], ["Ge", 0.75, 0.0, 0.1705], ["Ge", 0.5, 0.75, 0.1705], ["Ge", 0.75, 0.5, 0.1705], ["Ge", 0.125, 0.125, 0.1279], ["Ge", 0.375, 0.375, 0.1279], ["Ge", 0.125, 0.625, 0.1279], ["Ge", 0.375, 0.875, 0.1279], ["Ge", 0.625, 0.125, 0.1279], ["Ge", 0.875, 0.375, 0.1279], ["Ge", 0.625, 0.625, 0.1279], ["Ge", 0.875, 0.875, 0.1279], ["Ge", 0.0048, 0.9971, 0.0865], ["Ge", 0.2483, 0.2502, 0.085], ["Ge", 0.004, 0.5002, 0.0843], ["Ge", 0.2486, 0.751, 0.084], ["Ge", 0.4992, 0.0043, 0.0853], ["Ge", 0.7469, 0.2516, 0.0866], ["Ge", 0.5018, 0.5014, 0.0838], ["Ge", 0.7476, 0.7496, 0.0852], ["Ge", 0.1253, 0.3706, 0.0401], ["Ge", 0.3693, 0.1237, 0.0419], ["Ge", 0.123, 0.8754, 0.0406], ["Ge", 0.3779, 0.6308, 0.0403], ["Ge", 0.6295, 0.3746, 0.0411], ["Ge", 0.8736, 0.1221, 0.0489], ["Ge", 0.6293, 0.8846, 0.0433], ["Ge", 0.878, 0.6289, 0.0431], ["Ge", 0.9745, 0.2506, 0.0036], ["Ge", 0.26, 0.9872, 0.9973], ["Ge", 0.9768, 0.7708, 0.9987], ["Ge", 0.2693, 0.4844, 0.9989], ["Ge", 0.4838, 0.2617, 0.0014], ["Ge", 0.7735, 0.9938, 0.0023], ["Ge", 0.4825, 0.7908, 0.0016], ["Ge", 0.7862, 0.479, 0.0014], ["O", 0.5677, 0.1851, 0.6785], ["Al", 0.4008, 0.0512, 0.7927], ["La", 0.8253, 0.5224, 0.6988], ["O", 0.4227, 0.5017, 0.5953], ["O", 0.536, 0.9816, 0.913], ["O", 0.8056, 0.2648, 0.8182], ["O", 0.6396, 0.1179, 0.4457], ["La", 0.1995, 0.2401, 0.8219], ["O", 0.1742, 0.7189, 0.4841], ["O", 0.8835, 0.895, 0.9827], ["O", 0.1815, 0.6125, 0.5868], ["O", 0.4781, 0.1628, 0.8174], ["O", 0.1609, 0.8732, 0.8822], ["O", 0.9769, 0.4165, 0.7266], ["O", 0.6283, 0.3585, 0.6192], ["O", 0.6189, 0.6263, 0.6312], ["La", 0.5116, 0.2818, 0.7496], ["La", 0.8576, 0.3434, 0.6018], ["O", 0.3142, 0.1968, 0.8878], ["Al", 0.6128, 0.1078, 0.9281], ["O", 0.3649, 0.3695, 0.4471], ["La", 0.0883, 0.7939, 0.8202], ["La", 0.0368, 0.2147, 0.5229], ["O", 0.062, 0.1509, 0.8801], ["O", 0.9281, 0.6897, 0.7841], ["O", 0.4091, 0.7831, 0.891], ["O", 0.85, 0.1746, 0.5439], ["Al", 0.6459, 0.3164, 0.6695], ["O", 0.3945, 0.3876, 0.9865], ["La", 0.1122, 0.525, 0.5297], ["O", 0.9811, 0.0334, 0.48], ["O", 0.7972, 0.5051, 0.8486], ["O", 0.552, 0.4812, 0.4737], ["O", 0.1544, 0.06, 0.5415], ["La", 0.5538, 0.99, 0.7131], ["La", 0.216, 0.7192, 0.7202], ["O", 0.2976, 0.7383, 0.801], ["O", 0.9814, 0.5123, 0.4694], ["La", 0.0154, 0.0226, 0.6407], ["O", 0.5756, 0.3913, 0.8109], ["O", 0.8776, 0.8552, 0.6489], ["O", 0.3958, 0.0892, 0.7416], ["La", 0.475, 0.3137, 0.8695], ["O", 0.2833, 0.4249, 0.8517], ["O", 0.5547, 0.9163, 0.6495], ["O", 0.3608, 0.547, 0.7235], ["La", 0.9896, 0.4996, 0.7946], ["O", 0.8915, 0.5298, 0.6303], ["O", 0.0199, 0.721, 0.9526], ["La", 0.5198, 0.639, 0.6976], ["O", 0.1704, 0.9288, 0.676], ["O", 0.2307, 0.5151, 0.9497], ["O", 0.23, 0.4437, 0.6475], ["O", 0.26, 0.0406, 0.8125], ["La", 0.3241, 0.9835, 0.8852], ["O", 0.7338, 0.6732, 0.4674], ["Al", 0.797, 0.8718, 0.8626], ["O", 0.0182, 0.6805, 0.6941], ["O", 0.792, 0.31, 0.4644], ["La", 0.8729, 0.2377, 0.8856], ["O", 0.782, 0.4731, 0.7698], ["La", 0.0111, 0.9599, 0.9151], ["La", 0.3132, 0.8873, 0.6241], ["La", 0.274, 0.62, 0.8874], ["O", 0.7275, 0.0767, 0.962], ["O", 0.6768, 0.791, 0.8813], ["O", 0.5222, 0.6684, 0.7812], ["La", 0.07, 0.879, 0.532], ["O", 0.6723, 0.9908, 0.5776], ["O", 0.3678, 0.8797, 0.9831], ["La", 0.9244, 0.5909, 0.8986], ["O", 0.0674, 0.2346, 0.7718], ["O", 0.0265, 0.2171, 0.601], ["O", 0.8795, 0.3638, 0.9858], ["O", 0.7676, 0.888, 0.8104], ["La", 0.5307, 0.1106, 0.6079], ["O", 0.5229, 0.2161, 0.9535], ["La", 0.3494, 0.0626, 0.5193], ["La", 0.9086, 0.8342, 0.7248], ["La", 0.2204, 0.2587, 0.6167], ["O", 0.0056, 0.1784, 0.9593], ["O", 0.097, 0.8681, 0.7547], ["O", 0.2202, 0.3649, 0.5402], ["La", 0.72, 0.68, 0.7972], ["O", 0.9257, 0.7961, 0.8739], ["O", 0.6525, 0.1975, 0.8874], ["Al", 0.5819, 0.5022, 0.6024], ["O", 0.6027, 0.429, 0.7027], ["Al", 0.5492, 0.826, 0.9072], ["O", 0.1497, 0.2049, 0.6809], ["O", 0.9519, 0.0462, 0.71], ["Al", 0.2946, 0.5616, 0.6208], ["O", 0.1079, 0.8708, 0.5986], ["O", 0.6734, 0.1283, 0.7548], ["O", 0.8303, 0.0175, 0.8789], ["La", 0.6752, 0.0771, 0.8211], ["O", 0.7264, 0.7116, 0.7238], ["O", 0.4588, 0.9645, 0.4679], ["La", 0.7676, 0.489, 0.4998], ["O", 0.8548, 0.8761, 0.4432], ["O", 0.2048, 0.1884, 0.4673], ["Al", 0.7311, 0.4035, 0.8136], ["La", 0.7703, 0.0139, 0.5205], ["O", 0.0031, 0.3912, 0.8982], ["O", 0.7482, 0.5335, 0.954], ["La", 0.1608, 0.2827, 0.9225], ["La", 0.0154, 0.6911, 0.6274], ["O", 0.4915, 0.9275, 0.7988], ["La", 0.1703, 0.057, 0.7309], ["O", 0.3171, 0.3275, 0.7681], ["O", 0.323, 0.6853, 0.6521], ["O", 0.3391, 0.0978, 0.627], ["La", 0.1793, 0.3914, 0.7152], ["O", 0.6365, 0.486, 0.5527], ["O", 0.9387, 0.4308, 0.5436], ["O", 0.2113, 0.0353, 0.951], ["O", 0.8819, 0.8639, 0.5489], ["O", 0.4715, 0.5132, 0.8967], ["La", 0.3593, 0.5276, 0.792], ["La", 0.5447, 0.5388, 0.9514], ["La", 0.8824, 0.2239, 0.738], ["O", 0.4587, 0.2143, 0.5481], ["O", 0.5555, 0.7486, 0.9567], ["O", 0.4087, 0.9458, 0.5666], ["O", 0.4153, 0.819, 0.728], ["O", 0.089, 0.6118, 0.8562], ["La", 0.4356, 0.3996, 0.5312], ["Al", 0.431, 0.7938, 0.7809], ["O", 0.8009, 0.305, 0.675], ["La", 0.7031, 0.8222, 0.6132], ["O", 0.1606, 0.553, 0.7659]]}, "definitions": "The barrier for holes is the channel's valence edge less the insulator's, and that for electrons is the insulator's conduction edge less the channel's. By our own rule, the glass's valence edge passes over one filled level for every 20 anions, which in oxides usually puts it 0.2 to 0.7 eV under the highest, and with nitrogen can put it further. Its conduction edge passes over up to as many empty levels that are spread over fewer than ten atoms.", "run_times": ["r²SCAN and HSE06 on the channel's crystal in our DFT code (8 atoms): 44 s on 16 vCPUs (Intel Xeon).", "melt, quench and vibrations of the glass with PET-MAD, 6 runs (100 atoms): 1,351 to 2,062 s each on 4 vCPUs (AMD EPYC).", "r²SCAN relaxation of the glass in our DFT code, 6 runs (100 atoms): 191 to 629 s each on 16 vCPUs (AMD EPYC, Intel Xeon).", "levels of the glass in our DFT code, once with HSE06 and twice with dielectric-dependent PBE0, 6 runs (100 atoms): 270 to 634 s each on 16 vCPUs (AMD EPYC, Intel Xeon).", "melt and quench of the insulator on the channel with PET-MAD, 10 runs (219 atoms): 540 to 3,823 s each on 16 vCPUs (AMD EPYC, Intel Xeon).", "r²SCAN relaxation of the stack in our DFT code, 10 runs (219 atoms): 347 to 895 s each on 16 vCPUs (AMD EPYC, Intel Xeon)."]}